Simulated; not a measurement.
{"formula": "C9H7BrO2", "space_group": "P1", "property": "band gap under pressure", "method": {"name": "r²SCAN+rVV10, from cells of slightly less and more volume with the shape and atoms relaxed, at 0 K", "program": "dft", "known_error": "In our tests of r²SCAN on nine mostly stiff crystals without moments, the gap's dE/d ln V was on average 1.0 eV from the measured one and its dE/dP 7 meV per GPa, though a soft crystal's error per GPa can be many times that."}, "notes": ["The remaining notes are on the crystal's structure and ground state.", "In a crystal of molecules, the gap in r²SCAN+rVV10 was typically 35 to 45% narrower than by G₀W₀ in our tests."], "caution": "Some of these results are doubtful; see the notes after them.", "values": {"gap_slope_with_pressure_meV_per_GPa": null, "gap_slope_with_log_volume_eV": null, "least_direct_gap_slope_with_log_volume_eV": null, "hydrostatic_bulk_modulus_GPa": null}, "structure": {"cell": {"a": 6.141, "b": 6.65, "c": 9.282, "alpha": 95.5, "beta": 93.64, "gamma": 91.13}, "sites": [["C", "1a", 0, 0, 0], ["C", "1a", 0.0005, 0.2182, 0.0445], ["C", "1a", 0.0131, 0.8507, 0.0877], ["C", "1a", 0.0443, 0.8785, 0.2499], ["C", "1a", 0.2024, 0.2198, 0.2836], ["C", "1a", 0.227, 0.0271, 0.3066], ["C", "1a", 0.2258, 0.3632, 0.6554], ["C", "1a", 0.2763, 0.566, 0.6066], ["C", "1a", 0.43, 0.262, 0.7172], ["C", "1a", 0.4799, 0.3234, 0.8785], ["C", "1a", 0.4942, 0.5422, 0.922], ["C", "1a", 0.496, 0.6613, 0.6716], ["C", "1a", 0.4964, 0.691, 0.8337], ["C", "1a", 0.6266, 0.3175, 0.6377], ["C", "1a", 0.6582, 0.5097, 0.6143], ["C", "1a", 0.7964, 0.1811, 0.2712], ["C", "1a", 0.8434, 0.9755, 0.3173], ["C", "1a", 0.9925, 0.2789, 0.2065], ["H", "1a", 0.0036, 0.6952, 0.0391], ["H", "1a", 0.0674, 0.7336, 0.2926], ["H", "1a", 0.1022, 0.3806, 0.7354], ["H", "1a", 0.1532, 0.2675, 0.5619], ["H", "1a", 0.3268, 0.3355, 0.3167], ["H", "1a", 0.3674, 0.9714, 0.3661], ["H", "1a", 0.4016, 0.0991, 0.7075], ["H", "1a", 0.4993, 0.8468, 0.8817], ["H", "1a", 0.5195, 0.8058, 0.6282], ["H", "1a", 0.6536, 0.1675, 0.1935], ["H", "1a", 0.7365, 0.199, 0.6046], ["H", "1a", 0.7501, 0.2773, 0.3657], ["H", "1a", 0.7893, 0.5649, 0.5542], ["H", "1a", 0.9763, 0.4422, 0.2171], ["O", "1a", 0.0054, 0.3459, 0.9587], ["O", "1a", 0.1628, 0.6473, 0.519], ["O", "1a", 0.5044, 0.1967, 0.9644], ["O", "1a", 0.7414, 0.8935, 0.4038], ["Br", "1a", 0.5158, 0.616, 0.1264], ["Br", "1a", 0.9824, 0.9273, 0.7954]], "relaxed_in": "r²SCAN+rVV10", "starting_structure": "a measured one from the Crystallography Open Database"}, "ground_state": {"method": "r²SCAN+rVV10", "program": "dft", "energy_above_hull_meV_per_atom": 306, "band_gap_eV": 2.54, "magnetic_order": "none"}, "notes_on_the_results": {"notes": ["Under pressure the cell's shape doesn't follow smoothly, so the numbers that follow may be far off, and don't count as results. With 2% less and more volume (steps of 0.02 in ln V), and the shape and atoms relaxed, the pressure changes by +0.31 and −0.26 GPa, which is a bulk modulus of 14.4 GPa. Each 1% of volume changes a by 0.40%, b by 0.32% and c by 0.25%, and the angles too. The r²SCAN+rVV10 gap changes by −14 meV when squeezed and by +13 meV when stretched, so dE/d ln V is 0.67 eV and dE/dP is −46.8 meV per GPa. The least direct gap changes by −14 meV when squeezed and by +14 meV when stretched, so its dE/d ln V is 0.70 eV and its dE/dP is −48.3 meV per GPa."]}, "run_times": {"this_property": ["r²SCAN+rVV10 relaxation in a fixed cell, 11 runs (38 atoms, 108 k-points): from 36 s (1 step) to 3.9 min (9 steps) on 16 vCPUs, summing to 20 min.", "r²SCAN+rVV10 single point with band energies, 3 runs (38 atoms, 24 k-points, bands at 69 k-points): 24 to 28 s each on 16 vCPUs (Intel Xeon), summing to 77 s.", "Together these used 5.8 vCPU-hours."]}}